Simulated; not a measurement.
{"formula": "Y5Sb4S", "space_group": "I4/m", "property": "surface energy and work function", "of": {"face": "(1 0 0)", "termination": "half a plane of YS, with YSb at 0.93 Å beneath it as cut"}, "method": {"name": "r²SCAN+rVV10 on a slab", "program": "dft", "known_error": "In our r²SCAN tests, work functions were 0.2 eV too low on average and up to 0.7 (37 faces of 16 crystals), and five elements' mean surface energies within 21% of measurement; compounds' are untested."}, "notes": ["The surface stress is rough: in our test on one face of a metal, it went from 0.8 to 1.9 N/m with the mesh and the thickness.", "The cut leaves half of one plane on each side, and a face that ends in a whole plane can have very different values.", "The cut breaks 10.3 Y–Sb (3.02 to 3.09 Å) and 3.4 Y–S (2.92 Å) bonds per nm², for the two new faces together.", "The slab is bare and stoichiometric. A learned potential (PET-OMat) chose its cut and starting positions, from which r²SCAN+rVV10 relaxed it. A reconstruction may have been missed, and no other thickness was tried.", "The values leave out spin–orbit coupling."], "structure": {"cell": {"a": 9.569, "c": 6.084}, "sites": [["Y", "2a", 0, 0, 0], ["Y", "8h", 0.2115, 0.4015, 0], ["Sb", "8h", 0.0954, 0.6989, 0], ["S", "2b", 0, 0, 0.5]], "relaxed_in": "r²SCAN+rVV10", "starting_structure": "a calculated one from the Alexandria database", "slab": {"atoms": 60, "thickness_A": 14.4, "surface_cell": {"a": 6.08, "b": 19.14, "gamma": 90.0}}}, "values": {"surface_energy_J_per_m2": 0.96, "work_function_eV": 3.28, "tensile_surface_stress_averaged_over_directions_N_per_m": 0.6, "outer_atoms_move_out_from_slab_middle_A": {"Y": -0.26, "S": -0.17}}, "ground_state": {"method": "r²SCAN+rVV10", "program": "dft", "energy_above_hull_meV_per_atom": 23, "magnetic_order": "none"}, "notes_on_the_results": {"notes": ["Another cut of this face gives 0.98 J/m², as the mean of its two sides."]}, "run_times": {"this_property": ["The learned potential PET-OMat, first guess at the structure, which DFT may not use (10 atoms): 16 s on 4 vCPUs (Intel Xeon).", "The learned potential PET-OMat, screening and relaxations of candidate slabs, 3 runs (at most 112 atoms): from 41 s (1 face) to 4.9 min (14 faces) on 16 vCPUs (AMD EPYC), summing to 6.8 min.", "r²SCAN+rVV10 relaxation in a fixed cell, 5 runs (cell with vacuum): from 29 s (40 atoms, 16 k-points, 5 steps) to 2.3 min (60 atoms, 12 k-points, 4 steps) on 16 vCPUs, summing to 6.0 min.", "r²SCAN+rVV10 single point (40 atoms, 36 k-points, cell with vacuum): 4 s on one H100 GPU.", "r²SCAN+rVV10 single point, 8 runs: from 30 s (20 atoms, 81 k-points, cell with vacuum) to 2.7 min (60 atoms, 27 k-points, cell with vacuum) on 16 vCPUs (Intel Xeon), summing to 9.4 min.", "Together these used 6.0 vCPU-hours and 4 s of an H100.", "These runs were for 5 cuts of its faces together."]}}